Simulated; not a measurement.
{"material": "amorphous SiO₂/largely crystalline HfO₂ with an oxide layer of 75% Lu and 25% Be", "family": "dipole layers between amorphous silica and largely crystalline hafnia", "design": {"dopant": "Lu", "codopant": "Be", "share": 25}, "added_cations_1e14_per_cm2": {"Be": 1.81, "Lu": 5.44}, "method": "Learned potentials made this structure. NEP89 quenched the two films, and PET-MAD relaxed them, and then, with every mass set to 25 u, melted the middle of the stack at 5000 K, held it at 3200 K for 4.5 ps, cooled it to 1400 K in 9 ps and then to 100 K, and relaxed it. r²SCAN at 500 eV (PAW, Γ point, dipole correction) then relaxed it for up to 12 steps, towards 0.12 eV/Å. Atoms tagged 0 stayed where the potentials put them, and those tagged 2 moved as one body. The undoped stacks' and crystalline oxides' values were calculated beforehand in the DFT code, with the same PAW files. A threshold shift is the vacuum step of a blank, which is the same stack with a layer of HfO₂, less this stack's.", "check_against_measurements": "This method missed its check: for six elements, differences between mean shifts were 0.32 V off, where 0.25 was allowed and predicting no change gives 0.44. That supports a large change's direction, and not its size. The other quantities are unchecked. No measured shift was compared for Be. No measured shift was compared for Lu.", "limits": "There is no silicon channel, gate metal or fixed charge, and the layer was put at the interface by hand. The potentials have no explicit long-range electrostatics. PET-MAD's energies favour large dipoles more than r²SCAN's do, so it probably exaggerates differences between layers. The slab's free faces can set its gap. The melt's height is fixed by an assumed volume for each oxide, which the added thickness mostly repeats.", "note": "This is one small glass. Its step scatters from glass to glass by 0.6 to 1.2 V, depending on the layer, so only the mean of many is a prediction. A state's shares are as the DFT code divides it among the atoms, and another division would give other shares.", "zero_of_the_shifts": "The blank only adds HfO₂ to HfO₂, which should shift nothing, yet its vacuum step lies 0.26 ± 0.05 V from that of the stack with no layer, for an unknown cause. So the zero of these shifts is unsure by about that much, and those from the blank were mostly more negative than the measured ones. This layer's mean shift is negative from the blank and positive from the stack with no layer, so the calculation doesn't show which way it moves a threshold.", "threshold_shift_of_all_cells_V": {"mean": -0.246, "standard_error": 0.077, "cells": 128, "mean_from_the_stack_with_no_layer": 0.019}, "r2SCAN": {"vacuum_step_hafnia_less_silica_eV": -1.255, "slab_gap_eV": 3.973, "highest_filled_state_shares": {"Si": 0.0, "O": 0.93, "Hf": 0.04, "Lu": 0.03, "Be": 0.0}, "lowest_empty_state_shares": {"Si": 0.0, "O": 0.44, "Hf": 0.56, "Lu": 0.0, "Be": 0.0}, "threshold_shift_V": -0.285, "largest_force_left_eV_per_angstrom": 0.091, "dopants": {"Be": {"effective_coordination_number": 3.26, "oxygen_bond_angstrom": 1.596, "share_of_its_oxygens_on_Si": 0.14, "share_of_its_oxygens_on_Hf": 0.86}, "Lu": {"effective_coordination_number": 5.03, "oxygen_bond_angstrom": 2.202, "share_of_its_oxygens_on_Si": 0.27, "share_of_its_oxygens_on_Hf": 0.73}}, "Si_O_Si_bridges": 44, "oxygens_on_one_Si": 8, "O_O_bonds": 0}, "structure_from_the_learned_potentials": {"cell_angstrom": [10.5, 10.5, 29.0], "elements": "Si O Si O O O O Si Si Si O Si Si O O O O O Si O O O Si Si O O Si O O Si Si O Si O O O O O Si O O Si O O O O O Si Si O O O O Si Si O O O O O O Si Si O O O O Si O Si O O O Hf Hf O Hf Hf O Hf Hf O O O O O O O O O Hf Hf Hf O O O O O O O Hf Hf Hf Hf O O O O Hf O O O Hf O O Hf O O O O O Hf O O O O O Hf O O O O Hf O Hf Hf Hf Hf O O O O O Hf O Lu Lu Lu O O O O Lu Lu Be O Lu O Be O O O O", "tags": "1111100100001101100111010101011000010011100001010010110000011100101110112221112112112111112221111212111212121111121222121121221211121111121112211111111111111111111", "positions_angstrom": [[6.528, 6.679, 9.808], [10.433, 8.531, 15.549], [1.662, 4.325, 10.635], [6.327, 0.025, 11.852], [7.087, 0.668, 9.413], [4.228, 0.771, 6.023], [3.615, 0.023, 8.378], [0.687, 6.883, 9.937], [8.544, 1.323, 6.139], [1.654, 8.799, 6.643], [7.317, 7.693, 6.12], [6.32, 3.353, 6.175], [7.455, 4.087, 11.342], [7.144, 3.24, 9.987], [10.498, 6.438, 8.564], [6.612, 3.544, 12.625], [10.196, 7.934, 10.604], [3.289, 8.769, 6.474], [4.272, 9.977, 6.993], [6.806, 8.167, 10.432], [0.548, 9.806, 12.113], [8.454, 9.017, 12.283], [1.027, 1.058, 5.854], [6.336, 2.104, 9.195], [3.034, 5.487, 8.04], [4.977, 1.737, 10.045], [7.544, 6.204, 6.763], [2.283, 7.254, 9.791], [8.376, 9.32, 8.003], [4.83, 0.758, 11.339], [10.205, 3.16, 12.404], [3.107, 3.1, 7.149], [0.102, 6.146, 6.984], [7.594, 2.522, 5.59], [7.888, 10.376, 5.723], [9.053, 4.003, 11.603], [9.104, 5.886, 6.456], [1.35, 9.315, 8.185], [0.294, 0.492, 11.015], [1.588, 0.77, 10.063], [7.02, 5.617, 10.936], [2.081, 4.222, 7.684], [1.308, 1.248, 7.46], [0.946, 4.78, 6.677], [2.177, 1.953, 5.076], [0.676, 5.578, 10.87], [8.712, 1.345, 7.783], [6.858, 8.885, 11.912], [7.343, 9.203, 6.723], [6.665, 4.953, 6.182], [4.581, 1.704, 12.686], [1.139, 9.95, 5.596], [6.04, 8.11, 13.032], [3.417, 6.106, 9.506], [8.544, 0.18, 8.907], [5.803, 9.532, 7.115], [6.145, 2.661, 7.654], [0.892, 7.412, 6.335], [7.179, 6.339, 8.342], [5.403, 10.317, 14.56], [10.076, 1.638, 11.852], [9.982, 8.552, 12.075], [2.012, 0.276, 8.571], [4.918, 3.121, 5.338], [1.451, 3.72, 9.127], [10.025, 1.533, 5.494], [3.752, 10.107, 11.503], [10.361, 7.091, 14.725], [3.204, 4.914, 10.652], [3.613, 2.255, 5.849], [4.916, 6.623, 9.584], [9.658, 10.485, 9.986], [2.076, 9.675, 22.075], [9.082, 8.003, 23.205], [0.342, 5.567, 21.597], [2.621, 4.711, 17.834], [9.021, 2.636, 20.983], [7.296, 0.331, 18.954], [9.091, 4.577, 22.102], [1.708, 9.372, 16.202], [5.524, 7.924, 19.339], [7.332, 6.758, 23.333], [5.871, 7.068, 17.509], [7.316, 1.16, 20.851], [5.58, 1.611, 22.779], [2.103, 10.221, 17.971], [7.319, 8.915, 19.94], [5.649, 9.777, 18.328], [3.815, 3.742, 20.339], [5.775, 1.858, 19.035], [3.823, 0.276, 22.612], [7.324, 0.275, 22.624], [5.579, 8.012, 23.199], [3.72, 8.834, 19.679], [1.613, 2.241, 18.858], [1.28, 3.404, 11.885], [0.077, 0.445, 16.653], [3.834, 9.198, 23.915], [0.601, 3.351, 16.616], [9.082, 1.607, 22.795], [0.23, 0.456, 18.744], [2.292, 2.375, 16.159], [5.907, 2.71, 17.072], [3.842, 5.57, 21.595], [2.149, 7.605, 17.318], [2.081, 1.611, 22.777], [7.332, 3.671, 20.542], [2.071, 7.104, 21.398], [7.206, 5.529, 17.849], [3.759, 1.238, 20.782], [9.293, 4.673, 17.966], [3.209, 8.621, 15.028], [2.086, 2.621, 20.971], [5.592, 4.584, 22.092], [3.024, 3.773, 15.016], [0.321, 0.273, 22.622], [5.572, 7.104, 21.393], [3.832, 6.756, 23.336], [9.121, 1.726, 19.136], [0.328, 9.193, 23.924], [7.341, 4.096, 16.41], [8.682, 10.436, 16.034], [7.321, 9.196, 23.924], [3.875, 6.232, 19.592], [2.091, 4.581, 22.094], [0.332, 6.752, 23.342], [7.335, 1.136, 17.004], [7.347, 5.568, 21.595], [0.298, 3.679, 20.499], [8.911, 6.45, 15.167], [3.992, 1.917, 17.116], [5.581, 9.676, 22.063], [6.426, 1.3, 13.775], [0.377, 8.901, 19.532], [0.658, 4.207, 18.465], [8.998, 7.968, 19.416], [5.58, 2.702, 20.971], [2.078, 8.007, 23.204], [5.649, 2.644, 15.03], [8.243, 0.884, 14.387], [0.461, 1.084, 20.804], [9.085, 7.1, 21.397], [9.076, 9.671, 22.078], [2.083, 7.721, 19.334], [8.599, 7.164, 17.647], [3.943, 0.442, 18.767], [9.417, 4.306, 15.697], [3.496, 10.274, 13.628], [0.605, 6.096, 19.565], [7.614, 8.756, 15.722], [8.935, 9.801, 18.217], [2.219, 0.662, 15.087], [5.549, 8.088, 15.081], [4.786, 4.142, 13.819], [8.456, 7.58, 16.188], [0.912, 5.976, 15.168], [2.858, 5.892, 15.997], [7.324, 6.292, 19.71], [3.944, 4.797, 18.794], [10.448, 7.468, 13.163], [5.412, 4.414, 18.15], [10.021, 3.364, 13.95], [4.714, 5.987, 14.844]]}, "structure_after_r2SCAN": {"cell_angstrom": [10.5, 10.5, 29.0], "elements": "Si O Si O O O O Si Si Si O Si Si O O O O O Si O O O Si Si O O Si O O Si Si O Si O O O O O Si O O Si O O O O O Si Si O O O O Si Si O O O O O O Si Si O O O O Si O Si O O O Hf Hf O Hf Hf O Hf Hf O O O O O O O O O Hf Hf Hf O O O O O O O Hf Hf Hf Hf O O O O Hf O O O Hf O O Hf O O O O O Hf O O O O O Hf O O O O Hf O Hf Hf Hf Hf O O O O O Hf O Lu Lu Lu O O O O Lu Lu Be O Lu O Be O O O O", "tags": "1111100100001101100111010101011000010011100001010010110000011100101110112221112112112111112221111212111212121111121222121121221211121111121112211111111111111111111", "positions_angstrom": [[6.544, 6.692, 9.803], [10.673, 8.595, 15.477], [1.702, 4.352, 10.619], [6.448, 0.05, 11.835], [7.082, 0.661, 9.397], [4.228, 0.771, 6.023], [3.615, 0.023, 8.378], [0.73, 6.91, 9.91], [8.544, 1.323, 6.139], [1.654, 8.799, 6.643], [7.317, 7.693, 6.12], [6.32, 3.353, 6.175], [7.556, 4.096, 11.27], [7.299, 3.243, 9.911], [10.498, 6.438, 8.564], [6.749, 3.487, 12.538], [10.261, 7.986, 10.564], [3.289, 8.769, 6.474], [4.272, 9.977, 6.993], [6.841, 8.171, 10.43], [0.554, 9.87, 12.11], [8.514, 8.979, 12.283], [1.027, 1.058, 5.854], [6.396, 2.13, 9.184], [3.034, 5.487, 8.04], [5.05, 1.833, 10.075], [7.544, 6.204, 6.763], [2.321, 7.284, 9.75], [8.376, 9.32, 8.003], [4.944, 0.804, 11.335], [10.26, 3.206, 12.361], [3.107, 3.1, 7.149], [0.102, 6.146, 6.984], [7.594, 2.522, 5.59], [7.888, 10.376, 5.723], [9.147, 4.1, 11.562], [9.104, 5.886, 6.456], [1.35, 9.315, 8.185], [0.298, 0.532, 10.995], [1.6, 0.788, 10.055], [7.026, 5.607, 10.914], [2.081, 4.222, 7.684], [1.308, 1.248, 7.46], [0.946, 4.78, 6.677], [2.177, 1.953, 5.076], [0.746, 5.623, 10.867], [8.712, 1.345, 7.783], [6.923, 8.899, 11.901], [7.343, 9.203, 6.723], [6.665, 4.953, 6.182], [4.733, 1.695, 12.718], [1.139, 9.95, 5.596], [6.084, 8.17, 13.037], [3.443, 6.124, 9.485], [8.544, 0.18, 8.907], [5.803, 9.532, 7.115], [6.145, 2.661, 7.654], [0.892, 7.412, 6.335], [7.179, 6.339, 8.342], [5.629, 10.37, 14.606], [10.071, 1.707, 11.778], [10.051, 8.58, 12.039], [2.012, 0.276, 8.571], [4.918, 3.121, 5.338], [1.456, 3.728, 9.125], [10.025, 1.533, 5.494], [3.872, 10.15, 11.46], [10.55, 7.158, 14.663], [3.243, 4.931, 10.622], [3.613, 2.255, 5.849], [4.938, 6.646, 9.569], [9.661, 10.499, 9.981], [2.407, 9.741, 22.006], [9.413, 8.07, 23.136], [0.674, 5.633, 21.528], [2.94, 4.766, 17.78], [9.35, 2.701, 20.919], [7.606, 0.393, 18.892], [9.423, 4.644, 22.033], [1.956, 9.408, 16.178], [5.837, 7.985, 19.274], [7.664, 6.825, 23.264], [6.17, 7.142, 17.419], [7.648, 1.228, 20.787], [5.912, 1.678, 22.71], [2.4, 10.243, 17.939], [7.618, 8.991, 19.894], [5.965, 9.836, 18.251], [4.142, 3.804, 20.274], [6.096, 1.922, 18.98], [4.154, 0.342, 22.543], [7.656, 0.342, 22.555], [5.911, 8.078, 23.13], [4.041, 8.897, 19.619], [1.932, 2.298, 18.769], [1.334, 3.429, 11.869], [0.377, 0.514, 16.596], [4.166, 9.264, 23.846], [0.911, 3.44, 16.552], [9.414, 1.674, 22.726], [0.534, 0.518, 18.691], [2.581, 2.399, 16.143], [6.224, 2.775, 17.021], [4.174, 5.636, 21.526], [2.368, 7.63, 17.277], [2.413, 1.678, 22.708], [7.663, 3.74, 20.479], [2.402, 7.171, 21.329], [7.52, 5.599, 17.787], [4.086, 1.302, 20.717], [9.612, 4.773, 17.93], [3.453, 8.597, 15.035], [2.42, 2.681, 20.906], [5.924, 4.65, 22.023], [3.26, 3.807, 14.974], [0.653, 0.34, 22.553], [5.904, 7.17, 21.324], [4.164, 6.823, 23.267], [9.447, 1.812, 19.073], [0.659, 9.26, 23.855], [7.658, 4.15, 16.375], [8.968, 10.521, 15.953], [7.653, 9.263, 23.855], [4.21, 6.292, 19.526], [2.423, 4.648, 22.025], [0.664, 6.819, 23.273], [7.652, 1.213, 16.952], [7.679, 5.634, 21.526], [0.632, 3.74, 20.443], [9.102, 6.544, 15.135], [4.304, 1.983, 17.067], [5.913, 9.743, 21.994], [6.627, 1.333, 13.742], [0.682, 8.968, 19.507], [0.973, 4.277, 18.415], [9.298, 8.054, 19.365], [5.915, 2.771, 20.904], [2.41, 8.073, 23.135], [5.934, 2.725, 14.993], [8.457, 0.886, 14.294], [0.791, 1.144, 20.737], [9.417, 7.167, 21.328], [9.407, 9.737, 22.009], [2.38, 7.808, 19.284], [8.896, 7.26, 17.604], [4.257, 0.499, 18.707], [9.731, 4.411, 15.663], [3.753, 10.229, 13.616], [0.96, 6.149, 19.511], [7.876, 8.858, 15.704], [9.256, 9.874, 18.178], [2.53, 0.673, 15.082], [5.796, 8.137, 15.146], [5.012, 4.195, 13.795], [8.719, 7.69, 16.162], [1.094, 6.022, 15.09], [3.074, 5.947, 15.93], [7.622, 6.364, 19.643], [4.268, 4.863, 18.726], [10.586, 7.494, 13.094], [5.737, 4.477, 18.109], [10.088, 3.377, 13.911], [4.95, 6.031, 14.849]]}, "run_times": ["melt and quench of 2 cells with the learned potential PET-MAD, 64 runs (163 atoms): 2,660 to 5,688 s each on 4 vCPUs (AMD EPYC, Intel Xeon).", "r²SCAN relaxation, 128 runs (163 atoms): 134 to 571 s each on 16 vCPUs (AMD EPYC, Intel Xeon).", "HSE06 single point, 4 runs (163 atoms): 427 to 854 s each on 16 vCPUs (AMD EPYC, Intel Xeon)."]}